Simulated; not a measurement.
{"formula": "Ca4Sn3GeN8", "space_group": "R-3m", "property": "refractive index and optical absorption", "method": {"name": "r²SCAN by independent particles, moved to HSE06's gap, without excitons, local fields, phonons or spin–orbit coupling", "program": "dft", "known_error": "In our tests on 54 crystals with direct gaps over 1.2 eV, it missed the refractive index measured below the gap by 3% on average, while Abbe numbers were about a quarter too high, and absorption near the edge was often only half the measured."}, "notes": ["The onsets share the error of HSE06's gap. In our tests on 150 semiconductors to which it gave 1 to 4 eV, HSE06 missed the measured gap by 0.3 eV on average, and was up to about 1 eV too narrow in ionic ones.", "The remaining notes are on the crystal's structure and ground state.", "The gap in r²SCAN is typically 20 to 30% too narrow, by our tests."], "structure": {"cell": {"a": 6.531, "c": 16.426}, "sites": [["Ca", "3a", 0, 0, 0], ["Ca", "9e", 0.5, 0, 0], ["Sn", "9d", 0.5, 0, 0.5], ["Ge", "3b", 0, 0, 0.5], ["N", "6c", 0, 0, 0.2392], ["N", "18h", 0.1616, 0.8384, 0.5708]], "relaxed_in": "r²SCAN", "starting_structure": "a calculated one from the Alexandria database"}, "values": {"refractive_index_at_long_wavelengths": 2.5, "electronic_permittivity": 6.26, "refractive_index_at_589_nm": 2.62, "refractive_index_at_589_nm_by_polarisation": {"across c": 2.66, "along c": 2.55}, "birefringence_at_long_wavelengths": 0.109, "birefringence_at_589_nm": 0.107, "abbe_number": null, "onset_of_direct_absorption_at_1_per_μm_eV": 2.7, "onset_above_band_gap_eV": 0.14, "onset_of_direct_absorption_at_10_per_μm_eV": 4.1, "direct_absorption_at_589_nm_per_μm": 0, "efficiency_of_an_ideal_solar_cell_0.5_μm_thick_by_direct_absorption_percent": 8.3}, "ground_state": {"method": "r²SCAN", "program": "dft", "energy_above_hull_meV_per_atom": 102, "magnetic_order": "none"}, "notes_on_the_results": {"notes": ["Every transition is moved up by 0.71 eV, which makes the least direct gap 2.57 eV, as in HSE06. That is also its band gap, to within 0.02 eV. The calculated cell is nearly 4 copies of a smaller one, whose bands it folds together, so the least direct gap here may be an indirect gap of that smaller cell.", "The transition across r²SCAN's least direct gap, at Γ in this cell's folded zone, is allowed: its Kane energy 2|p|²/m is 2.32 eV, as a mean over polarisations (0.00 across c and 6.9 along c).", "Some polarisation reaches 1 per μm at 2.59 eV, and at 3.06 eV all of them do, a spread of 0.47 eV. By axis, it is first reached at 3.06 eV across c and 2.59 eV along c.", "Up to 10 eV, the mean ε₂, smoothed by 0.1 eV, has peaks of 8.2 at 5.9 eV and 11 at 7.2 eV.", "The mean index rises by 0.1266 from 656 to 486 nm, for an Abbe number of 12.8, which doesn't count, since the crystal absorbs at or near those wavelengths.", "Sunlight (AM1.5G) offers 5.5 mA/cm² above the band gap of 2.56 eV, of which a film 500 nm thick on a mirror, with no reflection at its front, absorbs 4.0. With only the radiative loss of a perfect absorber with that gap, a film's efficiency would be 8.3%."]}, "run_times": {"this_property": ["HSE06 single point with band energies (16 atoms, 4×4×4 k-mesh, bands at 1 k-point): 20 s on 16 vCPUs (AMD EPYC).", "r²SCAN single point with independent-particle optics (16 atoms, 108 k-points, 134 bands, k·p interpolation between the k-points): 52 s on 4 vCPUs (AMD EPYC).", "r²SCAN single point with independent-particle optics (16 atoms, 108 k-points, 1 k-point for the optics, 43 empty bands): 13 s on 4 vCPUs (AMD EPYC).", "Together these used 9.7 vCPU-minutes."]}}